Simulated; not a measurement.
{"film": "NiAl", "face": "NiAl(110)", "precursor": "Ni(CO)4", "co_reactants": ["AlCl3", "H2"], "about": "A calculated cycle of thermal atomic layer deposition (ALD), in growth on one face of the film itself, so it says nothing of nucleation on another material. Its values are calculated, and use a measurement only where they say so. The precursor and the process may never have been tried, and volatility wasn't calculated. * marks an adsorbed species, (g) a gas and (s) a solid. Formulas show which atoms are joined, and no multiple bonds.", "caveat": "In rev-vdW-DF2's tests of this slab with Cl, CO and an adatom, a finer k-mesh than the energies' moved an energy of adsorption by up to 0.02 eV (1.2%), a wider cell (where the site was the same) by 0.01 eV (1.1%), and more held layers by 0.04 eV (2.9%), where the percentages are of those energies' mean size.", "series": ["Thermal ALD on NiAl(110) with AlCl3 and then H2, in which the metal's precursor changes", "Thermal ALD on NiAl(110) from Ni(CO)4, in which the co-reactant changes", "Thermal ALD from Ni(CO)4 and AlCl3 and then H2, in which the film or its face changes"], "conditions": "Ni(CO)4 at 10 Pa for 2 s, then AlCl3 at 100 Pa for 10 s, then H2 at 100 Pa for 10 s, each followed by 5 s in vacuum. Single AlCl3 units are in equilibrium with larger molecules, which are taken to land as such units with no barrier.", "method": {"slab": "The slab was cut from the crystal at rev-vdW-DF2's lattice (a = 2.881 Å), and is 6.2 Å thick, with its lowest 50% of atoms held and Al and Ni outermost. In rev-vdW-DF2 it had the lowest surface energy of 8 endings of 5 low-index faces that aren't polar, each in its smallest cell, at chemical potentials midway between those of the film's equilibria with its two neighbouring solids.", "dft": "Plane-wave PAW DFT in our DFT code. Each adsorbed fragment and each step was calculated alone on a slab about 11 to 14 Å wide. Learned potentials proposed poses and paths, and rev-vdW-DF2 gave the structures and the adsorbates' harmonic vibrations. r²SCAN+rVV10, optB88-vdW and RPBE are single points on those. optB88-vdW is close kin to rev-vdW-DF2, so their agreement shows little. RPBE has no dispersion, and can leave a molecule unbound on those structures, which acts as a false barrier to its landing, so its kinetics means little for bulky precursors.", "network": "The steps were listed by rule: the loss of each ligand, the scissions of small fragments, chosen transfers of H and of ligands, and the ways to volatile products. A step outside that list may be faster. A metal complex or silane that any of our cycles doses is taken only in the pose in which it lands, even where a step makes it on the face. Some have a form that is lower by 0.2 to about 2 eV, so such a step can be far too slow. No step here joins C* to C2*, which can matter. The co-reactant by itself runs on all this cycle's steps, which depend on the precursor's ligands, so its own deposit, and whether growth counts as self-limited, can differ greatly between cycles on one face.", "rates": "Harmonic transition-state theory, on the adsorbates' own modes less a saddle's lowest, with those under 50 cm⁻¹ raised to that, and ideal gases with their full entropy. There's no tunnelling, and equivalent paths count once. Diffusion and a molecule's landing in its adsorbed state are assumed to have no barrier. An atom joins or leaves a solid, with no barrier, as a bare adatom. On a flat face a lone one usually lies well above the solid, so the last ligand may leave more easily at a real step or island. A metal atom can also do so with one of the face's O, as at a kink, and in a further run with one halogen. Either can give etching, which may or may not be real. Where DFT's layers of a compound film's own elements, or of Al or Zn, gather into islands, atoms also pass straight between those and the solids, which can speed etching as well as growth, though a step's values are a lone adatom's. Other atoms first have to leave theirs.", "simulation": "Our own mean-field rate equations, with 15 sites a nm² and nothing fitted to measurements, ran from the clean face for up to 100 cycles. Residues can go on building up for thousands, so even a growth that isn't marked as still changing may later fall, or stop. By-products never return, one with a metal, Si or B but no C or H leaves no faster than its vapour pressure in that functional allows (where it isn't also a reactant, and the calculated solids and 100 Pa of O2 can make it up; RPBE's is often many powers of ten above the others', and can give false etching), and the face keeps its structure. In a cycle, residues stay on top and block the face, and a solid that their chemical potentials favour is only noted. The precursor was also run by itself, on the steps that all its cycles on this face share, and once more with its metal's carbides, nitrides, oxides and phosphides free to grow and one atomic layer of the film within reach. Any carbon of its own can also become graphite, with no barrier, in a third such run, and in no other. In those three its own O, and its N except on a nitride, are crowded as its other fragments are. No other solid has a surface of its own, so the model can miss the growth of an oxide that ends a real window. The cycles ended sooner only where they repeated exactly, or were very slow to integrate. Any others are marked as still changing if their deposit varied by over 5% plus 0.005 atoms a nm² in the last 30, unless they swing. A swing's mean can depend on the time steps. The metal and each calculated compound of the film's two elements can grow, with no barrier to nucleation or to mixing, though a bare metal atom reaches a compound only through its pure solid, and one atomic layer of the earlier film can react in each cycle, or in the whole of a reactant's run by itself. Many windows rest on that depth. Bare foreign adatoms that are under 1e-20 a site name no solid, unless the face also holds islands of them, or bare carbon chains.", "crowding": "A fragment's binding weakens as in DFT's layers of it, or of one with the same two or more atoms other than H, and steeply beyond the densest, which a small cell can make too sharp for a large ligand. Any other, and NH3, is raised by the layer's spreading pressure times its van der Waals footprint, and if it's volatile by at most its binding. Any attraction in DFT's layers is left out, unless single atoms gather into islands. A gas with a calculated vapour pressure counts as volatile above 1e-4 Pa, a sharp switch that can itself start or stop the growth. Only this cycle's own layers lend their curves, so another cycle on this face may crowd the same fragment differently. A molecule that may lie on top of the layer takes almost no room, so one that evaporates slowly can pile up past a layer. A metal complex's saddle is raised as its reactants are, and any other by the mean of its two sides. There are no hydrogen bonds between unlike species, so NH3 and H2O are hindered too much. In 5678 of our rev-vdW-DF2 calculations of a fragment or a saddle in a layer of another, made after this rule was chosen, the mean rise was 0.52 eV, and 0.80 eV by this rule, whose mean error was 0.50 eV (77% of the rises' mean size). 40% of those layers were of O, CO, Cl or F, and 75% on pure metals. A full layer can jam, since a step's products need their whole size in it, which can give a false lack of growth. Growth can be very sensitive to those sizes: making one residue 7% smaller cut one cycle's a hundredfold, and giving fragments that differ only in H their own sizes, in place of one, moved some onsets by over 200 K, in several functionals alike. The model also assumes that H crowds only H, that bare metal atoms crowd only each other, that a co-reactant's own O, N, halogen, Si, B, Al or Zn species crowd only each other (but for O beside a halide or oxide precursor), and that all the rest crowd each other. In DFT's layers those groups do crowd each other. The assumption stands in for a real layer's defects and for reactions on top of it, so the groups' amounts can add up to more than a real face holds. One further run has a single group."}, "checks_against_measurements": ["This model missed our pass mark against published processes (70% of each outcome right, and temperatures within 50 K, better than guessing their median and 75% in order). So did an earlier version, whose cases guided its changes. It ran at its own doses, on flat faces, and is fitted to no case, but wasn't built blind to any. Growth counted, self-limited or not, at any temperature that the paper tried, unless one foreign solid stayed favoured. The figures are rev-vdW-DF2's. Its new cases are too few for a pass. Of 6 processes that grew the metal, it grew it in 3, but all of those are just old cases with one more dose. In 6 that grew an oxide or a nitride, it grew no metal, but nothing else either. For 7 precursors, its temperatures of decomposition were a mean 219 K from the published ones (42% of the absolute temperature; +162 K with its sign), or 120 K (23%; +40 K) if their carbon can become graphite, against 85 K for guessing their median. Many of the published ones are only upper bounds, and one is disputed. On the old cases, which are no test of the changes, it grew the metal in 19 of the 24 that did (RPBE in 4, and rev-vdW-DF2 in 2 if every adsorbate crowds every other), and wrongly in 3 of the 11 that didn't. It was off by 78 K (16%; +58 K) in 18 lowest reported temperatures of growth, against 47 K for guessing, and by 267 K (50%; +255 K) in 8 of decomposition, or 126 K (24%; +37 K) with graphite, against 86 K. Temperatures outside 50 to 650 °C count as those ends, and without graphite 9 of the 15 precursors didn't decompose below 650 °C. Most of the processes that grew the metal burn the ligands of Ru, Rh or Ir, and none confirms the model's growth from a chloride, or of a silicide or an aluminide.", "Against the tabulated enthalpies of 26 whole reactions of 12 precursors (halides, carbonyls and RuO₄), for each molecule of precursor, the mean absolute error was 1.57 eV (47% of the mean size) in rev-vdW-DF2, 1.59 (47%) in r²SCAN+rVV10, 1.94 (57%) in optB88-vdW and 1.76 (52%) in RPBE. Every one was too far uphill in every method, so the methods' spread doesn't show this error. VASP repeated three of them in all but RPBE, and was a further 0.05 to 0.36 eV uphill (2% to 13% of the error). In rev-vdW-DF2, 93 differences between them of over 0.3 eV (5.1 on average) were 15% off, and 95% had the right sign. So rev-vdW-DF2 missed our pass mark (0.5 eV and 15%). For 3 that burn two precursors' ligands, the mean absolute error was 5.53 eV (8.9% of the mean size) in rev-vdW-DF2, 4.46 (7.1%) in r²SCAN+rVV10, 5.67 (9.1%) in optB88-vdW and 4.88 (7.8%) in RPBE. So rev-vdW-DF2 missed our pass mark (the same).", "Against 15 barriers of small molecules on Ru, Rh, Ir and NiAl, derived from measurements (three are those of functionals that match molecular beams, one of them RPBE), the mean absolute error was 0.41 eV (46% of the mean size) in rev-vdW-DF2, 0.50 (55%) in r²SCAN+rVV10, 0.35 (39%) in optB88-vdW and 0.16 (18%) in RPBE. On average rev-vdW-DF2 put the 7 from the gas 0.56 eV (77%) too low, the 5 splittings on the surface 0.29 eV (31%) too low and the 3 recombinations 0.28 eV (22%) too high. In rev-vdW-DF2, 29 differences between them of over 0.2 eV (0.87 on average) were 58% off, and 86% had the right sign. So rev-vdW-DF2 missed our pass mark (0.2 eV and 25%, with differences under 50% off and 85% right in sign). RPBE met it. Trends between faces are barely tested. No measured case had a halogen, a precursor or a large ligand, or was on Mo or a silicide.", "Against 9 binding energies of H, O and small molecules on Ru, Rh and Ir, derived from measurements, the mean absolute error was 0.33 eV (29% of the mean size) in rev-vdW-DF2, 0.49 (43%) in r²SCAN+rVV10, 0.33 (29%) in optB88-vdW and 0.29 (25%) in RPBE. In rev-vdW-DF2, all of them were too strong. RPBE's error is mostly that of NH₃ and two alkanes, which it binds too weakly or not at all. In rev-vdW-DF2, 7 differences between them of over 0.2 eV (0.61 on average) were 25% off, and 100% had the right sign. So rev-vdW-DF2 missed our pass mark (0.2 eV and 25%, with differences under 50% off and 85% right in sign). Trends between faces are barely tested. No measured case had a halogen, a precursor or a large ligand, or was on Mo or a compound."], "this_network": {"fragments": 52, "steps": {"with a saddle": 71, "with no saddle on their lowest proposed path": 3, "dropped, since a fragment of theirs falls apart by itself": 2}, "layers": 14}, "how_steps_are_given": "Each functional's list is the reaction energy and the barrier (electronic, in eV), and log10 of the rate constant per second at 200, 300 and 400 °C. All are for the bare face, and count from reactants that lie apart, so crowding changes them. A rate is the constant times each reactant's coverage, and a landing's is for one site at its dose's pressure. The bonds and the prefactor are rev-vdW-DF2's, and the prefactor goes with the electronic barrier at 300 °C. The lists of fastest steps rank only scissions, chosen transfers and desorption, and not additions or most other reverse steps, which may be faster.", "cycle": {"simulation": "rev-vdW-DF2's at 50 °C", "outcome": "unlimited growth, off the film's composition, with solid C favoured", "its last cycle's balance for each Ni atom, to two figures, without traces but with side reactions, which an endless supply of gas can make huge": "Ni(CO)4(g) + 0.057 [AlCl3]2(g) → Ni(s) + 0.12 AlCl3(g) + 4 CO(g)", "route": "One closed route along that cycle's net flows, for one unit of Ni. Others run beside it, so its net reaction needn't be the balance. On balance this route takes up no AlCl3 and H2.", "net": {"reaction": "Ni(CO)4(g) → Ni(s) + 4 CO(g)", "electronic energy, and free energy at 200, 300 and 400 °C with each gas at 1 bar, in eV": {"rev-vdW-DF2": [2.85, 0.69, 0.28, -0.12], "r²SCAN+rVV10": [2.96, 0.81, 0.4, 0.0], "optB88-vdW": [2.76, 0.6, 0.19, -0.21], "RPBE": [2.65, 0.5, 0.09, -0.31]}, "agreement": "The functionals agree on the sign at 300 °C, where they differ by up to 0.31 eV, or 129% of its mean size.", "by_other_methods": {"about": "Enthalpy at 298 K, partly from measurement. The gases and the solid's free atoms are in each method, in Gaussians, with rev-vdW-DF2's vibrations. The atoms condense by their elements' measured enthalpies of sublimation (CRC Handbook, 2000), and a compound forms from its elements in rev-vdW-DF2. It has no spin–orbit coupling, whose lowering of a heavy atom would put deposition further downhill. No rate or simulation uses it. Against the tabulated enthalpies of 12 reductions of gaseous halides and oxides by H₂, the mean absolute error was 0.46 eV (20% of the mean size) in ωB97M-V, 0.55 (23%) in ωB97M(2) and 0.35 (15%) in CCSD(T). So ωB97M-V missed our pass mark (0.5 eV and 15%). On the 26 reactions by which the slabs' methods were checked, the mean absolute error was 0.72 eV (21% of the mean size) in ωB97M-V, 0.85 (25%) in ωB97M(2) and 0.32 (9.4%) in CCSD(T). On the 3 that burn ligands, the mean absolute error was 1.68 eV (2.7% of the mean size) in ωB97M-V, 1.68 (2.7%) in ωB97M(2) and 0.32 (2.1%) in CCSD(T) (on the 1 that gave a value). No scored case had Rh or Ir. The double hybrid ωB97M(2) can break down on Ni and Co complexes: it gives 4.0 eV for Ni(CO)4 → Ni + 4 CO, over twice CCSD(T)'s 1.9. No scored case had Co.", "enthalpy_at_25_°C_eV": {"CCSD(T)": 1.86, "ωB97M-V": 0.74, "ωB97M(2)": 4.01}}}, "doses": [{"dose": "Ni(CO)4", "sum": "Ni(CO)4(g) → Ni(s) + 4 CO(g)", "steps": [{"step": "Ni(CO)4(g) → Ni(CO)4*", "rev-vdW-DF2": [-1.73, 0.0, 3.8, 3.7, 3.7], "r²SCAN+rVV10": [-2.12, 0.0, 3.8, 3.7, 3.7], "optB88-vdW": [-1.66, 0.0, 3.8, 3.7, 3.7], "RPBE": [-0.4, 0.0, 3.2, 2.7, 2.3]}, {"step": "Ni(CO)4* → Ni(CO)3* + CO*", "note": "Its lowest proposed path had no saddle. Any further barrier is the height of a pose on that path over the lowest one.", "rev-vdW-DF2": [-0.43, 0.0, 13.0, 13.1, 13.1], "r²SCAN+rVV10": [-0.44, 0.0, 13.0, 13.1, 13.1], "optB88-vdW": [-0.4, 0.0, 13.0, 13.1, 13.1], "RPBE": [-0.5, 0.0, 13.0, 13.1, 13.1], "log10_prefactor": 13.1}, {"step": "Ni(CO)3* → Ni(CO)2* + CO*", "rev-vdW-DF2": [-0.02, 0.28, 9.8, 10.3, 10.7], "r²SCAN+rVV10": [0.02, 0.28, 9.7, 10.2, 10.6], "optB88-vdW": [-0.04, 0.28, 9.8, 10.3, 10.6], "RPBE": [-0.12, 0.29, 9.7, 10.2, 10.6], "bonds_at_the_saddle": "Ni–C 2.75 Å", "log10_prefactor": 12.7}, {"step": "Ni(CO)2* → Ni(CO)* + CO*", "rev-vdW-DF2": [0.39, 0.53, 7.2, 8.2, 8.9], "r²SCAN+rVV10": [0.39, 0.55, 7.0, 8.0, 8.8], "optB88-vdW": [0.38, 0.51, 7.5, 8.4, 9.1], "RPBE": [0.28, 0.47, 7.9, 8.8, 9.4], "bonds_at_the_saddle": "Ni–C 2.50 Å", "log10_prefactor": 12.9}, {"step": "Ni(CO)* → Ni* + CO*", "rev-vdW-DF2": [0.45, 0.68, 5.1, 6.3, 7.2], "r²SCAN+rVV10": [0.44, 0.65, 5.4, 6.6, 7.4], "optB88-vdW": [0.48, 0.73, 4.5, 5.9, 6.8], "RPBE": [0.55, 0.85, 3.2, 4.8, 5.9], "bonds_at_the_saddle": "Ni–C 2.75 Å", "log10_prefactor": 12.3}, {"step": "CO* → CO(g)", "times": "4", "rev-vdW-DF2": [1.29, 1.29, 2.7, 4.9, 6.4], "r²SCAN+rVV10": [1.47, 1.47, 0.7, 3.3, 5.0], "optB88-vdW": [1.23, 1.23, 3.2, 5.3, 6.8], "RPBE": [0.92, 0.92, 6.5, 8.0, 9.1], "log10_prefactor": 16.2}, {"step": "Ni* → Ni(s)", "reaction_energy_eV": {"rev-vdW-DF2": -0.96, "r²SCAN+rVV10": -1.2, "optB88-vdW": -0.92, "RPBE": -0.87}}]}]}, "competing_reactions": {"fastest_steps_of_each_reactant_and_ligand": {"Ni(CO)4*": [{"step": "Ni(CO)4* → Ni(CO)3* + CO*", "values": "as above"}, {"step": "Ni(CO)4* → Ni(CO)4(g)", "rev-vdW-DF2": [1.73, 1.73, -0.6, 2.5, 4.6], "r²SCAN+rVV10": [2.12, 2.12, -4.8, -1.0, 1.6], "optB88-vdW": [1.66, 1.66, 0.1, 3.0, 5.1], "RPBE": [0.4, 0.4, 13.0, 13.1, 13.1], "log10_prefactor": 17.7}], "AlCl3*": [{"step": "AlCl3* → AlCl2* + Cl*", "rev-vdW-DF2": [0.25, 0.35, 9.1, 9.7, 10.2], "r²SCAN+rVV10": [0.15, 0.31, 9.5, 10.1, 10.5], "optB88-vdW": [0.33, 0.4, 8.5, 9.3, 9.8], "RPBE": [0.35, 0.47, 7.9, 8.7, 9.3], "bonds_at_the_saddle": "Al–Cl 2.91 Å", "log10_prefactor": 12.8}, {"step": "AlCl3* → AlCl3(g)", "rev-vdW-DF2": [1.69, 1.69, -0.9, 2.0, 4.1], "r²SCAN+rVV10": [1.83, 1.83, -2.4, 0.8, 3.0], "optB88-vdW": [1.73, 1.73, -1.4, 1.6, 3.7], "RPBE": [0.78, 0.78, 8.7, 10.0, 10.8], "log10_prefactor": 16.9}], "H2*": [{"step": "H2* → H2(g)", "rev-vdW-DF2": [0.04, 0.04, 11.8, 11.7, 11.6], "r²SCAN+rVV10": [0.04, 0.04, 11.8, 11.7, 11.6], "optB88-vdW": [0.05, 0.05, 11.6, 11.6, 11.5], "RPBE": [-0.01, 0.0, 12.3, 12.1, 11.9], "log10_prefactor": 12.0}, {"step": "H2* → 2 H*", "note": "Its top is the highest of several saddles.", "rev-vdW-DF2": [-0.57, 0.21, 8.8, 9.0, 9.2], "r²SCAN+rVV10": [-0.86, 0.01, 10.9, 10.8, 10.7], "optB88-vdW": [-0.44, 0.33, 7.5, 8.0, 8.3], "RPBE": [-0.36, 0.38, 6.9, 7.5, 7.9], "bonds_at_the_saddle": "H–H 1.26 Å", "log10_prefactor": 10.9}], "CO*": [{"step": "CO* → CO(g)", "values": "as above"}, {"step": "CO* → C* + O*", "rev-vdW-DF2": [-0.24, 1.56, -4.3, -1.5, 0.4], "r²SCAN+rVV10": [-0.36, 1.58, -4.5, -1.7, 0.3], "optB88-vdW": [-0.36, 1.53, -4.0, -1.3, 0.7], "RPBE": [0.26, 2.04, -9.4, -5.7, -3.1], "bonds_at_the_saddle": "C–O 1.81 Å", "log10_prefactor": 12.2}]}, "the_precursor_alone": {"about": "One dose and purge of the precursor on the clean face at 400 °C, in rev-vdW-DF2's simulation.", "gases_given_off_less_taken_up_per_nm2": {"CO(g)": 620000, "Ni(CO)4(g)": -160000, "CO2(g)": 0.017}, "left_on_each_nm2": {"Ni*": 1.7, "O*": 0.59, "C2*": 0.23, "C*": 0.16}, "one_of_its_routes": "Ni(CO)4(g) → Ni(s) + 4 CO(g)", "steps": [{"step": "Ni(CO)4(g) → Ni(CO)4*", "values": "as above"}, {"step": "Ni(CO)4* → Ni(CO)3* + CO*", "values": "as above"}, {"step": "Ni(CO)3* → Ni(CO)2* + CO*", "values": "as above"}, {"step": "Ni(CO)2* → Ni(CO)* + CO*", "values": "as above"}, {"step": "Ni(CO)* → Ni* + CO*", "values": "as above"}, {"step": "CO* → CO(g)", "times": "4", "values": "as above"}, {"step": "Ni* → Ni(s)", "values": "as above"}]}, "by_thermodynamics": {"about": "Each reactant's most favourable overall reaction by itself or with the film, whatever its rate, among the calculated solids and this network's gases, by rev-vdW-DF2's free energy at 300 °C.", "Ni(CO)4": {"reaction": "49/6 NiAl(s) + Ni(CO)4(g) → 11/6 Ni5Al3(s) + 4/3 Al2O3(s) + 4 C(s)", "electronic energy, and free energy at 200, 300 and 400 °C with each gas at 1 bar, in eV": {"rev-vdW-DF2": [-13.51, -11.48, -11.09, -10.68], "r²SCAN+rVV10": [-14.37, -12.34, -11.94, -11.54], "optB88-vdW": [-14.27, -12.24, -11.84, -11.44], "RPBE": [-9.69, -7.66, -7.27, -6.86]}, "agreement": "The functionals agree on the sign at 300 °C, where they differ by up to 4.67 eV, or 44% of its mean size."}, "AlCl3": {"reaction": "AlCl3(g) → 1/2 [AlCl3]2(g)", "electronic energy, and free energy at 200, 300 and 400 °C with each gas at 1 bar, in eV": {"rev-vdW-DF2": [-0.63, -0.22, -0.14, -0.06], "r²SCAN+rVV10": [-0.72, -0.3, -0.23, -0.15], "optB88-vdW": [-0.65, -0.24, -0.16, -0.08], "RPBE": [-0.46, -0.05, 0.03, 0.11]}, "agreement": "The functionals disagree on the sign at 300 °C, where they differ by up to 0.26 eV, or 186% of its mean size."}, "H2": "none"}, "decomposition_in_the_gas": {"method": "Single points in Gaussian bases in our DFT code, on PBE0-D3(BJ) structures, for the single steps that a search with the learned potential OrbMol-v2 found likeliest. Saddles have transition-state theory's rates, and bonds that break without one a ceiling, from rejoining at every collision. The rates are for 10 Pa of the vapour in 100 Pa of N2, and are forward ones alone, so less is lost where the products rejoin. Surfaces, chains and routes of several steps aren't counted, and can be far faster. Against 5 measured rates of silanes' and aluminium alkyls' eliminations at high pressure, the rates were off by a mean factor of 18.1 in ωB97M-V, 19.8 in PBE0-D3(BJ) and 86.0 in r²SCAN-D4. As free-energy barriers, in ωB97M-V, 8 differences between them of over 0.2 eV (0.68 on average) were 29% off, and 100% had the right sign. So ωB97M-V missed our pass mark (tenfold, with differences under 50% off and 85% right in sign). No transition metal's rate was checked, nor the slowing at low pressure. These rates aren't in the simulation.", "Ni(CO)4": {"fastest_at_400_°C": "Ni(CO)4 → Ni(CO)3 + CO", "doubts": ["Some of these results are doubtful; see the notes after them."], "log10 of a ceiling on the calculated channels' forward rate per second at 200, 300 and 400 °C": {"ωB97M-V": [4.4, 5.4, 6.0], "PBE0-D3(BJ)": [3.4, 4.7, 5.5], "r²SCAN-D4": [1.8, 3.6, 4.7], "ωB97M(2)": [0.3, 2.5, 3.9], "CCSD(T)": [2.6, 4.2, 5.1]}, "notes_on_the_results": {"doubts": ["ωB97M-V's energy of Ni(CO)4 → Ni(CO)3 + CO is 29 kJ/mol below CCSD(T)'s 131 (both electronic), so the main value is unsure."]}}, "AlCl3": {"fastest_at_400_°C": "AlCl3 → AlCl2 + Cl", "log10 of a ceiling on the calculated channels' forward rate per second at 200, 300 and 400 °C": {"ωB97M-V": [-40.4, -30.4, -24.0], "PBE0-D3(BJ)": [-38.6, -28.8, -22.6], "r²SCAN-D4": [-38.8, -29.1, -22.9], "ωB97M(2)": [-39.3, -29.6, -23.4], "CCSD(T)": [-39.3, -29.6, -23.4]}, "notes_on_the_results": {"doubts": ["The splitting of Al2Cl6 isn't counted as decomposition. In ωB97M-V, 0.134% of the formula units in 10 Pa are single AlCl3 at 100 °C, and 99.8% at 400 °C. The total lacks their reactions with each other, and the oligomers' own channels."]}}, "H2": {"fastest_at_400_°C": "H2 → 2 H", "log10 of a ceiling on the calculated channels' forward rate per second at 200, 300 and 400 °C": {"ωB97M-V": [-39.8, -31.6, -25.8], "PBE0-D3(BJ)": [-38.0, -30.1, -24.5], "r²SCAN-D4": [-39.4, -31.3, -25.6], "ωB97M(2)": [-39.8, -31.6, -25.8], "CCSD(T)": [-40.2, -31.9, -26.1]}}}}, "simulated_growth": {"about": "Simulated every 25 °C. Growth is the metal's atoms a nm² in the last cycle, and counts from 0.15. It's unlimited, as in chemical vapour deposition, if it's over 30 or if a dose of the precursor by itself still deposits over a quarter as much after 200 to 1,900 s of it, on the shared steps, which lack any traps or routes that this cycle's add. That deposit may then still be changing, by tenfold or more. What one reactant deposits otherwise is named at about that share, and etching is a net loss of the metal. Such rates assume an endless supply of gas. Self-limited growth needn't be saturated, since the cycle may clear the residues that stop a reactant by itself. A window is where growth is self-limited, the metal's share of the deposit is within 9 at.% of the film's, the precursor doesn't go on depositing with its residues, and no foreign solid is named. One is named only if it's favoured at the end of every dose (in unlimited growth, of the precursor's), among the elements and the incomplete set of compounds, nearly all binary, that were calculated. The face also has to hold over one atom a nm² of each of its foreign elements, even if only in whole ligands, so a solid may be favoured within a window too. Of several, the one that gains most for each of its atoms is named, though another may be more stable. All four functionals put every checked deposition from a halide, a carbonyl or RuO4 too far uphill, by about half of its enthalpy's mean size, so a lack of growth, or etching, may be false even where they agree.", "doubt": "Any metal from the precursor by itself grows at this compound face's rates, though it would soon cover the face, so such growth may be false. The precursor's carbon has no sink in the model's main runs, so any that stays shuts the face, and limits the growth by assumption. A lack of deposition by the precursor alone, or a window's upper end, is therefore no sign that it's stable. In the other limit, if its carbon can also become graphite with no barrier, which may be too easy, the precursor alone first goes on depositing at 50 °C in rev-vdW-DF2. Only bare C atoms and chains become graphite, so any other fragments can jam the face, and delay that by over 100 K.", "rev-vdW-DF2": {"outcomes": {"50 to 325 °C": "unlimited growth, off the film's composition, with solid C favoured", "350 to 500 °C": "unlimited growth, off the film's composition, with solid Al2O3 favoured", "525 °C": "unlimited growth, off the film's composition", "550 to 650 °C": "unlimited growth, off the film's composition, with solid C favoured"}, "°C": [100, 150, 200, 250, 300, 350, 400], "Ni in a cycle": [15, 410, 6800, 63000, 170000, 160000, 160000], "Al in a cycle": [0, 0.0087, 0.14, 1.7, 2.9, 2.8, 2.8], "Ni from the precursor alone, with no sink for its carbon": [14, 410, 6800, 63000, 170000, 160000, 160000], "Ni from the precursor alone, if its residues can form solids, and its carbon graphite, with no barrier": [14, 410, 6800, 63000, 170000, 160000, 160000], "C left in broken ligands by its first dose": [0, 0, 0, 0, 0, 0.34, 0.61]}, "r²SCAN+rVV10": {"outcomes": {"50 °C": "no growth of NiAl, with solid Al2O3 favoured", "75 to 375 °C": "unlimited growth, off the film's composition, with solid C favoured", "400 to 525 °C": "unlimited growth, off the film's composition, with solid Al2O3 favoured", "550 to 650 °C": "unlimited growth, off the film's composition, with solid C favoured"}, "°C": [100, 150, 200, 250, 300, 350, 400], "Ni in a cycle": [4.0, 72, 1400, 15000, 100000, 160000, 160000], "Al in a cycle": [0, 0, 0.014, 0.23, 2.0, 2.8, 2.8], "Ni from the precursor alone, with no sink for its carbon": [2.5, 72, 1400, 15000, 100000, 160000, 160000], "Ni from the precursor alone, if its residues can form solids, and its carbon graphite, with no barrier": [2.5, 72, 1400, 15000, 100000, 160000, 160000], "C left in broken ligands by its first dose": [0, 0, 0, 0, 0, 0.044, 1.4], "at_50_°C_where_the_cycles_give_no_growth": {"left_on_each_nm2": {"Ni(CO)2*": 2.6, "Cl*": 1.7, "AlCl2*": 1.7, "AlCl3*": 1.2}, "most_limiting_step": "CO* → CO(g), in the dose and purge of Ni(CO)4. Its barrier on the bare face is 1.47 eV. Made ten times faster both ways, it raises the growth a few cycles later from 0.039 to 0.18, the most of 6 tried that pile up no residue. Over the last 20 of 200 more cycles the mean growth is 0.18 with that haste, and 0.039 without."}}, "optB88-vdW": {"outcomes": {"50 to 325 °C": "unlimited growth, off the film's composition, with solid C favoured", "350 to 500 °C": "unlimited growth, off the film's composition, with solid Al2O3 favoured", "525 to 600 °C": "unlimited growth, off the film's composition", "625 to 650 °C": "unlimited growth, off the film's composition, with solid C favoured"}, "°C": [100, 150, 200, 250, 300, 350, 400], "Ni in a cycle": [19, 520, 8400, 74000, 170000, 160000, 160000], "Al in a cycle": [0, 0, 0.027, 0.47, 2.5, 2.8, 2.7], "Ni from the precursor alone, with no sink for its carbon": [18, 520, 8400, 74000, 170000, 160000, 160000], "Ni from the precursor alone, if its residues can form solids, and its carbon graphite, with no barrier": [18, 520, 8400, 74000, 170000, 160000, 160000], "C left in broken ligands by its first dose": [0, 0, 0, 0, 0, 0.24, 0.41]}, "RPBE": {"outcomes": {"50 °C": "unlimited growth, off the film's composition, with solid C favoured", "75 to 650 °C": "unlimited growth, off the film's composition"}, "°C": [100, 150, 200, 250, 300, 350, 400], "Ni in a cycle": [52, 890, 4600, 8100, 6400, 4200, 3000], "Al in a cycle": [0, 0, 0, 0, 0, 0.0093, 0.018], "Ni from the precursor alone, with no sink for its carbon": [52, 890, 4600, 8100, 6400, 4200, 3000], "Ni from the precursor alone, if its residues can form solids, and its carbon graphite, with no barrier": [52, 890, 4600, 8100, 6400, 4200, 3000], "C left in broken ligands by its first dose": [0, 0, 0, 0, 0, 0, 0]}, "rev-vdW-DF2, if every adsorbate crowds every other": {"50 to 75 °C": "unlimited growth, off the film's composition, with solid C favoured", "100 °C": "unlimited growth, off the film's composition, with solid Al2O3 favoured", "125 to 325 °C": "unlimited growth, off the film's composition, with solid C favoured", "350 to 500 °C": "unlimited growth, off the film's composition, with solid Al2O3 favoured", "525 to 575 °C": "unlimited growth, off the film's composition", "600 to 625 °C": "unlimited growth, off the film's composition, with solid C favoured", "650 °C": "unlimited growth, off the film's composition"}, "rev-vdW-DF2, if a metal atom can join or leave the film with one halogen, as at a kink": {"50 to 325 °C": "unlimited growth, off the film's composition, with solid C favoured", "350 to 500 °C": "unlimited growth, off the film's composition, with solid Al2O3 favoured", "525 °C": "unlimited growth, off the film's composition", "550 to 650 °C": "unlimited growth, off the film's composition, with solid C favoured"}}, "one_simulated_cycle": {"about": "Cycle 100 of rev-vdW-DF2's simulation at 50 °C, on each nm². Only the largest amounts are given.", "doses": [{"dose": "Ni(CO)4", "gases_given_off_less_taken_up": {"CO(g)": 1.2, "Ni(CO)4(g)": -0.32, "H2(g)": 0.018}, "left_after_its_purge": {"Ni(CO)2*": 3.9, "AlCl3*": 2.4, "Cl*": 0.62, "AlCl2*": 0.62, "Ni*": 0.077, "CO*": 0.063}, "change_in_solids": {"Ni(s)": 0.14}}, {"dose": "AlCl3", "gases_given_off_less_taken_up": {"CO(g)": 0.032, "AlCl3(g)": 0.025, "[AlCl3]2(g)": -0.018, "H2(g)": 0.0068}, "left_after_its_purge": {"Ni(CO)2*": 3.8, "AlCl3*": 2.5, "Cl*": 0.56, "AlCl2*": 0.56, "CO*": 0.21, "Ni*": 0.077}, "change_in_solids": {"Ni(s)": 0.094}}, {"dose": "H2", "gases_given_off_less_taken_up": {"CO(g)": 0.03, "H2(g)": -0.025, "AlCl3(g)": 0.0091}, "left_after_its_purge": {"Ni(CO)2*": 3.7, "AlCl3*": 2.4, "Cl*": 0.61, "AlCl2*": 0.61, "CO*": 0.33, "Ni*": 0.077}, "change_in_solids": {"Ni(s)": 0.077}}]}, "simulated_window_up_to_400_°C": {"rev-vdW-DF2": "none", "r²SCAN+rVV10": "none", "optB88-vdW": "none", "RPBE": "none", "agreement": "No functional has one.", "rev-vdW-DF2, if every adsorbate crowds every other": "none", "rev-vdW-DF2, if a metal atom can join or leave the film with one halogen, as at a kink": "none"}}